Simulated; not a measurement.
{"formula": "Pr7SiBr12", "space_group": "R-3", "property": "relaxed structure and formation energy", "method": {"name": "r²SCAN+rVV10", "program": "our DFT code"}, "notes": ["A learned potential took the relaxation's first steps, and DFT finished it. No distortion of lower symmetry was looked for, except any that an order of spins or orbitals brings, so the crystal may be unstable against one.", "The hull is built from a list of measured and predicted phases of these elements, in the same method. Most of those were relaxed by a learned potential and then loosely by DFT, which in a few left the potential's cell as it was.", "The states at the Fermi level are averaged over about 0.1 eV.", "A label such as Pr1 counts that element's sites, in the structure's order.", "The formation energy is relative to double hcp Pr, diamond Si and solid Br₂.", "Our list of phases has no other structure of this formula, so none was compared.", "Pr is calculated as trivalent, with its 4f electrons held in the core, so their moment and levels are left out. Its PAW file is pslibrary's, regenerated with an added f projector that was set by agreement with VASP.", "Holding 4f in the core leaves false steps in formation energy from one lanthanide to the next. The energy above the hull mostly cancels these steps. A frozen 4f shell overstates the lanthanides' contraction."], "caution": "Some of these results are doubtful; see the notes after them.", "structure": {"cell": {"a": 15.056, "c": 10.193}, "sites": [["Pr", "3a", 0, 0, 0], ["Pr", "18f", 0.0502, 0.1718, 0.3414], ["Si", "3b", 0, 0, 0.5], ["Br", "18f", 0.0222, 0.591, 0.1696], ["Br", "18f", 0.0534, 0.1862, 0.843]], "relaxed_in": "r²SCAN+rVV10", "before_relaxation": {"source": "a calculated one from the Alexandria database", "space_group": "R-3", "cell": {"a": 15.391, "c": 10.389}, "sites": [["Pr", "3a", 0, 0, 0], ["Pr", "18f", 0.0462, 0.169, 0.3456], ["Si", "3b", 0, 0, 0.5], ["Br", "18f", 0.024, 0.5868, 0.1651], ["Br", "18f", 0.0485, 0.1786, 0.8389]]}}, "values": {"formation_energy_eV_per_atom": -1.893, "energy_above_hull_meV_per_atom": 19, "band_gap_eV": 0.0, "states_at_fermi_level_per_eV_per_atom": 0.4, "unenhanced_sommerfeld_coefficient_mJ_per_K2_per_mol_of_atoms": 0.94, "density_g_per_cm3": 4.91, "volume_Å3_per_atom": 33.35, "magnetic_order_without_4f_moments": "none", "dimensions_of_bonding": 3, "is_polar": false, "nearest_neighbours_Å": {"Pr–Si": 2.81, "Pr–Br": 2.97}, "neighbours": {"Pr1": "6 Br at 2.97 Å [PrBr₆ octahedron, angles 86 to 94°]", "Pr2": "1 Si at 2.81 Å and 5 Br at 2.97 to 3.08 Å", "Si": "6 Pr at 2.81 Å [octahedron]", "Br1": "3 Pr (1 at 2.97, 1 at 3.01 and 1 at 3.08 Å)", "Br2": "3 Pr (1 at 2.97, 1 at 3.04 and 1 at 3.06 Å)"}, "shortest_distances_of_other_pairs_Å": {"Pr–Pr": 3.97}, "lowest_mixture_of_other_formulas": [{"formula": "Pr2Br5", "space_group": "P2_1/m", "share_of_atoms": 0.525, "formation_energy_eV_per_atom": -2.112, "structure_is_from": "the Materials Project"}, {"formula": "Pr3SiBr3", "space_group": "I4_132", "share_of_atoms": 0.35, "formation_energy_eV_per_atom": -1.655, "structure_is_by_analogy": true}, {"formula": "Pr2Br3", "space_group": "C2/m", "share_of_atoms": 0.125, "formation_energy_eV_per_atom": -1.79, "structure_is_by_analogy": true}], "energy_above_that_mixture_meV_per_atom": 19}, "notes_on_the_results": {"notes": ["Through its 6 Br, Pr1 shares edges with 6 Pr. Through its 5 Br, Pr2 shares edges with 2 Pr, and corners with 6 Pr (Pr–Br–Pr 82 to 175°). That count leaves out Si.", "No lower state came from starting with parallel spins. The first, coarse run had moments, which died in the relaxation.", "In our runs, under 1% of the halogen-rich crystals that began from a measured structure were metals without moments. So the real crystal may distort, split its valences or take moments, and have a gap, though HSE06 seldom opened one in such a metal's own structure."], "on_the_method": {"known_error": "On compounds with a large volume per atom in our tests, it missed measured formation enthalpies by 0.06 eV per atom and volumes by 1.7% on average. Its competing phases and elements may have used any of our builds. Put on one zero, their energies agreed within 0.13 meV per atom in nine of ten, but about one magnetic run in fifty ended in another state."}}, "run_times": {"relaxation_and_ground_state": ["The learned potential PET-OMat, first guess at the structure, which DFT may not use (20 atoms): 11 s on 4 vCPUs (AMD EPYC).", "Our DFT code, r²SCAN+rVV10 single point, 4 runs (20 atoms): from 6 s (28 k-points, spin-polarised, light settings) to 19 s (162 k-points) on 16 vCPUs, summing to 46 s.", "Our DFT code, r²SCAN+rVV10 single point (20 atoms, 28 k-points, light settings): 19 s on 4 vCPUs (Intel Xeon).", "Our DFT code, r²SCAN+rVV10 relaxation, 2 runs (20 atoms, 4×4×4 k-mesh, spin-polarised, 6 steps): 81 to 94 s each on 16 vCPUs (Intel Xeon).", "Our DFT code, r²SCAN+rVV10 single point with band energies (20 atoms, 80 k-points, bands at 84 k-points): 31 s on 16 vCPUs (Intel Xeon).", "Together these used 69 vCPU-minutes."]}}